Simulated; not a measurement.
{"formula": "C2H8NNaO6P2", "space_group": "P-1", "property": "point defect", "of": {"defect": "H vacancy", "site": ["H", "2i", 0.2473, 0.9162, 0.9757]}, "method": {"name": "r²SCAN+rVV10 supercell at one k-point, searched from several starting structures in PBEsol, corrected for its size, and set against HSE06's band edges", "program": "VASP 6.6.1, with our DFT code for the band edges and the permittivity, and pydefect 0.10.1 for the correction"}, "notes": ["The remaining notes are on the crystal's structure and ground state.", "The gap in r²SCAN+rVV10 is typically 20 to 30% too narrow, by our tests."], "caution": "Some of these results are doubtful; see the notes after them.", "values": {"host_band_gap_eV": 7.23, "stable_charges": [1, -1], "transition_levels": [{"charges": "+1/-1", "above_valence_band_eV": 2.09, "below_conduction_band_eV": 5.14}], "formation_energy_with_fermi_level_at_valence_band_top_eV": {"+1": 0.0, "0": 2.95, "-1": 4.18}, "formation_energy_with_fermi_level_in_mid_gap_eV": 0.56, "growth_for_these_energies": {"chemical_potentials_from_elements_at_0_K_eV": {"H": -0.32}, "in_equilibrium_with": ["the phases into which the crystal would decompose, in its place", "elemental C", "solid CH₄ from the Materials Project"]}}, "structure": {"cell": {"a": 5.502, "b": 7.965, "c": 8.99, "alpha": 98.56, "beta": 101.96, "gamma": 101.45}, "sites": [["Na", "2i", 0.0506, 0.3711, 0.3499], ["C", "2i", 0.2536, 0.1966, 0.7687], ["C", "2i", 0.3002, 0.2928, 0.9362], ["P", "2i", 0.3483, 0.9878, 0.7675], ["P", "2i", 0.4044, 0.3437, 0.6532], ["O", "2i", 0.1703, 0.8855, 0.8591], ["O", "2i", 0.2413, 0.4721, 0.6332], ["O", "2i", 0.2728, 0.8823, 0.6045], ["O", "2i", 0.3138, 0.5941, 0.2754], ["O", "2i", 0.3485, 0.2223, 0.4852], ["O", "2i", 0.3742, 0.9749, 0.1481], ["N", "2i", 0.028, 0.844, 0.3009], ["H", "2i", 0.0824, 0.8962, 0.4183], ["H", "2i", 0.0983, 0.7314, 0.289], ["H", "2i", 0.1316, 0.9254, 0.2441], ["H", "2i", 0.23, 0.4118, 0.9389], ["H", "2i", 0.2014, 0.2111, 1.0031], ["H", "2i", 0.2473, 0.9162, 0.9757], ["H", "2i", 0.4998, 0.188, 0.4549], ["H", "2i", 0.5033, 0.328, 0.9927]], "relaxed_in": "r²SCAN+rVV10", "starting_structure": "a measured one from the Crystallography Open Database"}, "ground_state": {"method": "r²SCAN+rVV10", "program": "our DFT code", "energy_above_hull_meV_per_atom": 82, "magnetic_order": "none"}, "notes_on_the_results": {"notes": ["Charges from +1 to −3 were calculated, in a supercell of 120 atoms whose images lie 10.5 Å apart. There, at one mean-value k-point, away from Γ, VASP relaxed eleven defect structures with PBEsol, and then, with r²SCAN+rVV10, the best at each charge that the defect held. A relaxation stops, often at its first step in the second functional, once it is predicted to gain under 4 meV more in the first or 8 meV in the second, and that gain is counted. One that runs out of steps may have up to 50 meV left. The size correction (after Kumagai and Oba) uses a static permittivity of 3.8 to 5.0 by axis. Of three sites it is on the one that is lowest at a charge of −1, by 0.38 and 0.58 eV in PBEsol. Its other charges were started only there, and on another site its levels may differ. Of the eight sites that H has, only three were calculated.", "Aligned by the mean electrostatic potential, HSE06's valence-band top lies 0.71 eV below r²SCAN+rVV10's, and its conduction-band bottom 0.42 eV above r²SCAN+rVV10's, whose gap is 6.10 eV with the supercell's settings. Unless it is said below, a deep level stays put while those edges move, so its depth changes by that edge's shift.", "The level (+1/−1) takes more than one electron at once (negative U), and there the charge 0 lies 0.86 eV higher.", "At a charge of −1, its nearest O (at first 1.02 Å away) moves about 0.3 Å outwards. At a charge of +1, one H atom nearby moves 1.4 Å, and then has 1 O at 1.00 Å.", "By these energies the crystal can't form from H₂, N₂ and O₂ at 1000 K and 1 bar (−0.71 eV for H, −1.03 eV for N and −1.10 eV for O), so, of the growths that its competing phases allow, the one that needs the least of those gases is taken, whether or not it is the best. These energies put the crystal 82 meV per atom above its competing phases of other formulas, so it is taken as level with them, which narrows the chemical potentials' range or fixes them.", "With the Fermi level less than 3.05 eV below the conduction-band bottom its energy is below zero, so it would form until it had pushed the Fermi level back. No growth is in equilibrium with so unstable a crystal. Its own atoms' chemical potentials are on average 0.08 eV higher than those that are used, and one element's may be many times that, which would shift the formation energies, but not the levels.", "Only the nearest neighbours are listed, so longer bonds may be left out. HSE06 often makes so wide a gap too narrow, by a few tenths of an eV or, in the widest, by over 2 eV, so levels may lie further from one edge or both than is given, and one just inside the true gap may be missed. The edges' error also passes into the formation energies of charged states, and of those with a shallow or localised carrier."], "on_the_method": {"known_error": "This sort of defect wasn't checked systematically, but donors' levels deeper than 0.1 eV were 0.4 eV from measured ones on average, and anion vacancies' 0.6 eV; formation energies were 0.5 eV off for Schottky and Frenkel pairs, nearly all in halides, and a like calculation of neutral oxygen vacancies was 0.8 eV off."}}, "run_times": {"this_property": ["Our DFT code, r²SCAN single point, 2 runs (40 atoms): 6 s (24 k-points) and 15 s (112 k-points) on 16 vCPUs (AMD EPYC).", "Our DFT code, r²SCAN single point with band energies, 2 runs (40 atoms, 24 k-points): 11 s (bands at 15 k-points) and 19 s (bands at 112 k-points) on 16 vCPUs (AMD EPYC).", "Our DFT code, HSE06 single point with band energies (40 atoms, 16 k-points, bands at 1 k-point): 1.8 min on 16 vCPUs (AMD EPYC).", "Our DFT code, r²SCAN single point with band energies (40 atoms, 72 k-points, bands at 4 k-points): 13 s on 16 vCPUs (AMD EPYC).", "Our DFT code, r²SCAN DFPT Γ-point phonons, permittivity and Born charges with their ground state (40 atoms, 24 k-points, further k-points of its own for the field's response): 93 s on 16 vCPUs (AMD EPYC).", "pydefect, finite-size charge corrections, 12 runs: 2 to 3 s each on 4 vCPUs, summing to 28 s.", "Its runs, timed or not, include those on the perfect crystal, and any on an element, but not those behind its hull of competing phases."]}}